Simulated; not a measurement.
{"formula": "Sr2HfZrO6", "space_group": "Fm-3m", "property": "refractive index and optical absorption", "method": {"name": "r²SCAN by independent particles, moved to HSE06's gap, without excitons, local fields, phonons or spin–orbit coupling", "program": "dft", "known_error": "In our tests on 54 crystals with direct gaps over 1.2 eV, it missed the refractive index measured below the gap by 3% on average, while Abbe numbers were about a quarter too high, and absorption near the edge was often only half the measured."}, "notes": ["The remaining notes are on the crystal's structure and ground state.", "The gap in r²SCAN is typically 20 to 30% too narrow, by our tests."], "values": {"refractive_index_at_long_wavelengths": 1.96, "electronic_permittivity": 3.85, "refractive_index_at_589_nm": 2.0, "abbe_number": 39, "onset_of_direct_absorption_at_1_per_μm_eV": 5.39, "onset_above_band_gap_eV": 0.3, "onset_of_direct_absorption_at_10_per_μm_eV": 5.97, "direct_absorption_at_589_nm_per_μm": 0, "efficiency_of_an_ideal_solar_cell_0.5_μm_thick_by_direct_absorption_percent": 0.0}, "structure": {"cell": {"a": 8.265}, "sites": [["Sr", "8c", 0.25, 0.25, 0.25], ["Hf", "4a", 0, 0, 0], ["Zr", "4b", 0.5, 0.5, 0.5], ["O", "24e", 0.2491, 0, 0]], "relaxed_in": "r²SCAN", "starting_structure": "a calculated one from the Materials Project"}, "ground_state": {"method": "r²SCAN", "program": "dft", "energy_above_hull_meV_per_atom": 45, "magnetic_order": "none"}, "notes_on_the_results": {"notes": ["Every transition is moved up by 0.98 eV, which makes the least direct gap 5.09 eV, as in HSE06. That is also its band gap.", "The transition across r²SCAN's least direct gap, at Γ, is forbidden or nearly so: its Kane energy 2|p|²/m is under 0.01 eV. The first transition at that point whose mean Kane energy is 1 eV or more lies 0.27 eV higher.", "Up to 12 eV, the mean ε₂, smoothed, has a peak of 8.2 at 8.2 eV.", "The onsets share the error of HSE06's gap. In our tests on crystals other than halides to which it gave 4 to 6 eV, HSE06 missed 14 measured band gaps by 0.4 eV on average, nearly always too narrow, and 28 edges of absorption by as much, either way.", "The remaining notes are on the crystal's structure and ground state.", "Another structure of this formula, one from our own calculations in space group P2_1/c, lies 45 meV per atom below the crystal."]}, "run_times": {"this_property": ["HSE06 single point (10 atoms, 4×4×4 k-mesh): 9 s on 16 vCPUs (AMD EPYC).", "r²SCAN single point with independent-particle optics, 2 runs (10 atoms, 5×5×5 k-mesh): 8 s (1 k-point for the optics, 38 empty bands) and 43 s (51 empty bands) on 4 vCPUs (AMD EPYC).", "Together these used 5.8 vCPU-minutes."]}}